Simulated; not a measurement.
{"formula": "FeRhIrZn", "space_group": "F-43m", "property": "magnetocrystalline anisotropy and orbital moments", "method": {"name": "r²SCAN with spin–orbit coupling, by second variation with a local stand-in for r²SCAN's exchange–correlation kernel in the spins' response", "program": "dft", "known_error": "We haven't tested its orbital moments against measurements."}, "notes": ["Orbital moments are means over a site's atoms, within atomic spheres, in second variation, and positive where parallel to the atom's spin.", "The finest k-mesh has 729 points, with 43 empty bands and a smearing of 0.1 eV.", "The remaining notes are on the crystal's structure and ground state.", "r²SCAN can give a metal moments that are too large, or that the real one lacks, and can choose the wrong order."], "structure": {"cell": {"a": 5.978}, "sites": [["Fe", "4a", 0, 0, 0], ["Rh", "4c", 0.25, 0.25, 0.25], ["Ir", "4d", 0.75, 0.75, 0.75], ["Zn", "4b", 0.5, 0.5, 0.5]], "relaxed_in": "r²SCAN", "starting_structure": "a calculated one from the Alexandria database"}, "values": {"anisotropy_constant_MJ_per_m3": null, "spin_magnetisation_T": 0.94, "orbital_moments_μB": {"spins along a": {"Fe": 0.075, "Rh": 0.02, "Ir": 0.032}}}, "ground_state": {"method": "r²SCAN", "program": "dft", "energy_above_hull_meV_per_atom": 0, "magnetic_order": "ferromagnetic"}, "notes_on_the_results": {"notes": ["Spin–orbit coupling is added to the collinear state by second variation. In r²SCAN the spin moments within atomic spheres are Fe 3.38, Rh 0.58, Ir 0.52 μB.", "The crystal and its order are cubic, so to second order in the coupling no direction is favoured. The fourth-order constant that is left isn't calculated. In a metal it is usually some hundredths of a MJ/m³, but can be much more where an atom has a large orbital moment."]}, "run_times": {"this_property": ["r²SCAN single point with force-theorem magnetic anisotropy (4 atoms, 9×9×9 k-mesh, spin-polarised): 21 s on 4 vCPUs (AMD EPYC)."]}}